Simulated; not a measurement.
{"material": "Al0.67Sc0.33N with Ga on 16.7% of the cation sites, as a (0001) film at +3% biaxial strain", "series": ["Al0.67Sc0.33N with 8 X on cation sites, in a cell of 48 formula units, as a film at +3% strain: the element X changes", "Al0.67Sc0.33N with n Ga on cation sites, in a cell of 48 formula units, as a film at +3% strain: the number n changes", "Al0.67Sc0.33N with 8 Ga on cation sites, in a cell of 48 formula units, as a film: the strain changes"], "method": "Plane-wave PAW DFT in our DFT code, with static nuclei, in a neutral periodic cell of 48 formula units, Al24Sc16Ga8N48. Structures were searched with the learned potential PET-MAD, which also proposed the steps, and relaxed on r²SCAN+rVV10's forces at the k-point (¼, ¼, ¼). Values in r²SCAN, PBEsol and LDA are each relaxed again in that functional, on its own lattice, and HSE06's are single points on the r²SCAN+rVV10 structures. Energies, gaps and charges are taken on four k-points that include Γ, after a search for lower electronic states, which also tries spin in the main method, and in the others if the gap is narrow. A gap is between the last filled and the first empty level there, a defect's included. The smooth cutoff is centred at 570 eV, or 510 eV in HSE06. The film is a bulk cell with no surfaces, whose plane is held at this strain from the same composition's stress-free wurtzite phase (positive is tensile). Its height is free. The cations are in one fixed quasi-random arrangement. Coordinations are Hoppe's effective ones, with their weighted bond lengths. The dopants' and vacancies' sites aren't searched again in the reversed state, so it can differ in energy. Uniform reversal is a climbing elastic band on which the columns of atoms along c are held in step. The atoms are otherwise free. A barrier is its top over the starting state. That top wasn't tested for a second unstable direction, so a lower way may lie beside it. The polarisation is half the charge that a reversal moves along c, by Berry phases. Those phases, and the images' and the reversed state's energies, are at (¼, ¼, ¼). The steepest slope is the field along c at which the band's own path would run downhill throughout. Nothing is relaxed in a field, so it only estimates the intrinsic coercive field. Real films switch by nuclei and moving walls, at lower fields. The free path holds no atoms, and its barrier depends on the cell's size. It was searched with PET-MAD, on which its way between the saddles rests. The other methods have only the saddle that is highest in the main one.", "known_errors": ["The checks against measurements give mean differences, for r²SCAN+rVV10 unless another method is named. Our marks were set beforehand. A value's is in brackets, and changes between compositions or stresses have to be within 50% of their size, with 80% going the right way.", "The polarisation, against the remanent one of AlScN, AlBN, AlYN, AlGdN, GaScN and ZnMgO films: 7% off on 15 values (mark 10%); the changes are 37% off; 6 of 6 go the right way. This met our marks.", "The steepest slope of a uniform reversal's energy against its polarisation, in stress-free cells, against alloy films' coercive fields: 4.0 times as large on 9 values (mark 50%). This missed our marks. In clamped AlScN it's 6 times. Films switch by nuclei and moving walls.", "That slope's relative changes, against those of coercive fields: the changes are 39% off; 12 of 14 go the right way. This met our marks.", "Barriers have no measured values. Other dopants weren't checked, nor the effects of vacancies.", "VASP's r²SCAN+rVV10 differs by 1% on 6 barriers (of 228 meV per formula unit on average).", "In undoped crystals, on 24 barriers (of 409 meV per formula unit on average), the differences from the RPA are 3% for r²SCAN+rVV10, 4% for r²SCAN, 8% for PBEsol, 4% for LDA and 2% for HSE06.", "The free path is searched twice, the second time harder, and the lower sound one is kept. ", "Our DFT code warns that the Berry phases' mesh is coarse, but 2×2×4 k-points changed 7 polarisations by 0.2% at most.", "Another quasi-random arrangement of the dopants changed 12 uniform barriers by 4% on average, and 19 meV per formula unit at most."], "starting_state": {"r²SCAN+rVV10": {"a_A": 3.368, "c_A": 4.846, "c_over_a": 1.439, "mean_u": 0.4118, "least_and_most_buckling_of_a_column_A": [0.22, 0.54], "volume_per_cation_site_A3": 23.8, "by_element": {"Al": {"coordination": 4.0, "bond_A": 1.925, "bader_charge_e": 2.49}, "Sc": {"coordination": 4.1, "bond_A": 2.11, "bader_charge_e": 1.9}, "Ga": {"coordination": 4.0, "bond_A": 1.984, "bader_charge_e": 1.63}, "N": {"coordination": 3.8, "bond_A": 1.979, "bader_charge_e": -2.15}}, "mean_stress_in_the_plane_GPa": 7.8}, "gap_eV": {"r²SCAN+rVV10": 2.96, "HSE06": 3.82}}, "uniform_reversal": {"by the layered hexagonal structure": {"motion": "Each buckled layer flattens, and buckles the other way.", "barrier_meV_per_formula_unit": {"r²SCAN+rVV10": 105.8, "r²SCAN": 116.7, "PBEsol": 77.5, "LDA": 70.4, "HSE06": 108.6}, "polarisation_uC_per_cm2": {"r²SCAN+rVV10": 90.9, "r²SCAN": 92.7, "PBEsol": 87.7, "LDA": 86.6}, "steepest_slope_as_a_field_there_and_back_MV_per_cm": {"r²SCAN+rVV10": [12.8, 12.6], "r²SCAN": [13.7, 13.5], "PBEsol": [9.9, 9.7], "LDA": [9.5, 9.2]}, "reversed_state's_energy_meV_per_formula_unit": {"r²SCAN+rVV10": 2.9, "r²SCAN": 2.8, "PBEsol": 2.9, "LDA": 3.1}, "r²SCAN+rVV10": {"anions'_mean_travel_against_the_cations_A": 0.857, "effective_charge_of_an_anion_over_that_travel_e": -3.15, "images": {"charge_switched_uC_per_cm2": [0.0, 7.8, 16.9, 28.6, 44.8, 66.5, 91.6, 117.1, 137.6, 153.2, 164.9, 174.0, 181.7], "energy_meV_per_formula_unit": [0.0, 6.2, 21.7, 44.0, 70.7, 95.4, 105.4, 94.8, 71.7, 46.2, 24.3, 8.9, 2.9], "largest_force_left_eV_per_A": 0.02}}, "top": {"r²SCAN+rVV10": {"a_A": 3.368, "c_A": 4.428, "c_over_a": 1.315, "mean_u": 0.5009, "least_and_most_buckling_of_a_column_A": [-0.01, 0.0], "volume_per_cation_site_A3": 21.75, "by_element": {"Al": {"coordination": 4.0, "bond_A": 1.931, "bader_charge_e": 2.51}, "Sc": {"coordination": 4.7, "bond_A": 2.092, "bader_charge_e": 1.88}, "Ga": {"coordination": 4.0, "bond_A": 1.97, "bader_charge_e": 1.69}, "N": {"coordination": 4.1, "bond_A": 1.984, "bader_charge_e": -2.16}}, "mean_stress_in_the_plane_GPa": -8.2}, "gap_eV": {"r²SCAN+rVV10": 1.94, "HSE06": 2.75}}}}, "lowest_free_path_found": {"search": "PET-MAD relaxed 10 paths, towards 1 reversed state. The one that was kept, by its r²SCAN+rVV10 top, began as the route by the layered hexagonal structure, taken as a moving front. It has 14 high summits in PET-MAD, of which r²SCAN+rVV10 refined 2.", "barrier_meV_per_formula_unit": {"r²SCAN+rVV10": 50.8, "r²SCAN": 51.0, "PBEsol": 45.0, "LDA": 44.2, "HSE06": 49.7}, "r²SCAN+rVV10": {"barrier_eV_per_cell": 2.44, "barrier_over_the_lowest_uniform_one": 0.48, "columns_at_the_top": {"under a fifth of the way": 17, "on their way": 3, "over four fifths of the way": 4}}, "top": {"r²SCAN+rVV10": {"a_A": 3.368, "c_A": 4.795, "c_over_a": 1.424, "mean_u": 0.4525, "least_and_most_buckling_of_a_column_A": [-0.47, 0.51], "volume_per_cation_site_A3": 23.55, "by_element": {"Al": {"coordination": 3.9, "bond_A": 1.916, "bader_charge_e": 2.49}, "Sc": {"coordination": 4.2, "bond_A": 2.112, "bader_charge_e": 1.9}, "Ga": {"coordination": 3.9, "bond_A": 1.972, "bader_charge_e": 1.64}, "N": {"coordination": 3.8, "bond_A": 1.972, "bader_charge_e": -2.15}}, "mean_stress_in_the_plane_GPa": 4.5}, "gap_eV": {"r²SCAN+rVV10": 2.55, "HSE06": 3.41}}}, "changes": {"from": "Al0.67Sc0.33N with Ga on 16.7% of the cation sites, as a (0001) film at 0% biaxial strain", "the barrier to uniform reversal by the layered hexagonal structure, in meV per formula unit": {"r²SCAN+rVV10": -160.7, "r²SCAN": -160.1, "PBEsol": -153.0, "LDA": -156.1, "HSE06": -159.5, "methods_agree_on_the_sign": "yes"}, "the barrier on the lowest free path found, in meV per formula unit": {"r²SCAN+rVV10": -21.7, "r²SCAN": -19.1, "PBEsol": -23.5, "LDA": -26.5, "HSE06": -19.4, "methods_agree_on_the_sign": "yes"}, "the polarisation that reverses by the layered hexagonal structure, in μC/cm²": {"r²SCAN+rVV10": -21.8, "r²SCAN": -20.6, "PBEsol": -24.1, "LDA": -25.9, "methods_agree_on_the_sign": "yes"}}, "r²SCAN+rVV10_structure_at_the_top_by_the_layered_hexagonal_structure": {"cell_A": [[10.103, 0.0, 0.0], [0.0, 11.666, 0.0], [0.0, 0.0, 8.857]], "fractional_positions": {"Al": "0.9993 0.0119 0.9750; 0.1618 0.2478 0.9790; 0.9976 0.1619 0.2289; 0.9956 0.0068 0.4794; 0.9936 0.1686 0.7263; 0.1600 0.9257 0.2294; 0.9907 0.4986 0.4794; 0.9952 0.6694 0.7235; 0.1594 0.9227 0.7247; 0.3315 0.1652 0.2282; 0.5011 0.4093 0.2352; 0.5057 0.2469 0.4759; 0.3353 0.4967 0.9792; 0.5029 0.7441 0.9749; 0.5047 0.9182 0.2291; 0.5081 0.7507 0.4816; 0.5070 0.9150 0.7265; 0.8344 0.2465 0.9786; 0.6693 0.1620 0.2335; 0.8321 0.2470 0.4773; 0.6720 0.1631 0.7238; 0.8387 0.9243 0.2294; 0.6705 0.4975 0.4772; 0.8379 0.9228 0.7245", "Sc": "0.1643 0.4104 0.2284; 0.9984 0.4968 0.9705; 0.1637 0.7568 0.9763; 0.1575 0.7547 0.4773; 0.3334 0.9963 0.9787; 0.5035 0.2498 0.9846; 0.3368 0.9986 0.4763; 0.3288 0.1690 0.7265; 0.5091 0.4150 0.7272; 0.3378 0.6679 0.2279; 0.3334 0.4935 0.4800; 0.3356 0.6701 0.7279; 0.6703 0.9995 0.9775; 0.8288 0.4099 0.2305; 0.8324 0.7569 0.9739; 0.6691 0.6666 0.2320", "Ga": "0.1588 0.2476 0.4763; 0.1594 0.4146 0.7263; 0.9981 0.6735 0.2258; 0.6712 0.9993 0.4780; 0.8344 0.4121 0.7241; 0.6650 0.4987 0.9813; 0.8313 0.7542 0.4780; 0.6756 0.6697 0.7250", "N": "0.9986 0.0038 0.2300; 0.1629 0.2332 0.2228; 0.9933 0.1665 0.4795; 0.1495 0.4130 0.4754; 0.9990 0.0069 0.7253; 0.1495 0.2519 0.7336; 0.9971 0.1720 0.9768; 0.1769 0.4102 0.9808; 0.9956 0.5113 0.2299; 0.1602 0.7625 0.2279; 0.9870 0.6593 0.4889; 0.1529 0.9288 0.4767; 0.9967 0.5029 0.7211; 0.1548 0.7599 0.7257; 0.9984 0.6665 0.9623; 0.1523 0.9295 0.9783; 0.3361 0.9992 0.2292; 0.5015 0.2439 0.2352; 0.3348 0.1775 0.4742; 0.5130 0.4075 0.4789; 0.3345 0.9880 0.7261; 0.5131 0.2404 0.7261; 0.3232 0.1707 0.9806; 0.4988 0.4234 0.9833; 0.3432 0.4905 0.2308; 0.5033 0.7616 0.2311; 0.3430 0.6728 0.4798; 0.5131 0.9104 0.4806; 0.3260 0.4934 0.7292; 0.5136 0.7546 0.7264; 0.3421 0.6601 0.9781; 0.5027 0.9014 0.9760; 0.6684 0.9990 0.2295; 0.8340 0.2344 0.2333; 0.6683 0.1660 0.4760; 0.8327 0.4109 0.4776; 0.6705 0.0003 0.7269; 0.8313 0.2456 0.7234; 0.6786 0.1703 0.9820; 0.8229 0.4063 0.9784; 0.6549 0.4920 0.2421; 0.8413 0.7642 0.2276; 0.6671 0.6644 0.4781; 0.8387 0.9213 0.4796; 0.6803 0.5064 0.7173; 0.8370 0.7597 0.7252; 0.6601 0.6612 0.9801; 0.8482 0.9286 0.9756"}}, "run_times": ["one route's r²SCAN+rVV10 relaxations and elastic bands in our DFT code, with starts and steps from PET-MAD (96 atoms): 764 s on 8 vCPUs (Intel Xeon).", "a search for paths with PET-MAD, and its r²SCAN+rVV10 saddles in our DFT code, 2 runs (96 atoms): 2,234 to 5,492 s each on 16 vCPUs (AMD EPYC).", "r²SCAN+rVV10 single points in our DFT code, with a search for lower electronic states and Bader charges (96 atoms): 626 s on 8 vCPUs (Intel Xeon).", "the phases, bands and saddle relaxed again in r²SCAN, in our DFT code, with steps from PET-MAD (96 atoms): 678 s on 8 vCPUs (AMD EPYC).", "r²SCAN single points in our DFT code, with a search for lower electronic states (96 atoms): 442 s on 8 vCPUs (Intel Xeon).", "the phases, bands and saddle relaxed again in PBEsol, in our DFT code, with steps from PET-MAD (96 atoms): 355 s on 8 vCPUs (AMD EPYC).", "PBEsol single points in our DFT code, with a search for lower electronic states (96 atoms): 116 s on 8 vCPUs (Intel Xeon).", "the phases, bands and saddle relaxed again in LDA, in our DFT code, with steps from PET-MAD (96 atoms): 518 s on 8 vCPUs (Intel Xeon).", "LDA single points in our DFT code, with a search for lower electronic states (96 atoms): 192 s on 8 vCPUs (Intel Xeon).", "HSE06 single points in our DFT code, with a search for lower electronic states (96 atoms): 519 s on 16 vCPUs (Intel Xeon).", "r²SCAN+rVV10 single points in our DFT code, with a search for lower electronic states and Berry phases (96 atoms): 967 s on 8 vCPUs (Intel Xeon).", "r²SCAN single points in our DFT code, with a search for lower electronic states and Berry phases (96 atoms): 414 s on 8 vCPUs (AMD EPYC).", "PBEsol single points in our DFT code, with a search for lower electronic states and Berry phases (96 atoms): 120 s on 8 vCPUs (AMD EPYC).", "LDA single points in our DFT code, with a search for lower electronic states and Berry phases (96 atoms): 139 s on 8 vCPUs (Intel Xeon)."]}